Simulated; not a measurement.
{"formula": "PdS2", "space_group": "Pbca", "property": "lattice thermal conductivity", "of": {"temperature_K": 300}, "method": {"name": "the phonons' Boltzmann equation with three-phonon, four-phonon and isotope scattering but none by electrons, and wave-like tunnelling between branches, on forces from r²SCAN+rVV10", "program": "The DFT code, phono3py 4.13 and FourPhonon 1.3, with our own scripts for the force constants", "known_error": "In our test of r²SCAN+rVV10 near 300 K on 14 crystals of layers or chains, and none of molecules, it was typically a factor of 1.4 from the measured value, and mostly too high. None of those was a metal or a magnet, or held hydrogen."}, "notes": ["The conductivity is a mean over directions, for the perfect lattice as it is at 0 K, whether or not that survives to this temperature.", "The force constants were fitted to the forces in 118 randomly displaced supercells, without the long-range forces of Born charges, for which the crystal's gap in r²SCAN+rVV10 is too narrow.", "Across weak bonds the value is the least sure: in three layered crystals, other random supercells moved it by 11 to 24%, and the ratio of the best direction to the worst by up to 37%.", "The strongest bonds set the cubic forces' share, which says little of a loosely held atom.", "The carriers' medians are weighted by the heat that each mode carries, and that of the free path needn't be the product of the other two. These medians follow whichever modes still carry the heat, so more scattering can raise them.", "The carriers' speed along a direction is only its part that way, and the figures that name no direction are of the mean.", "Branches are counted from the lowest at each wavevector.", "The phonons' mesh has 693 wavevectors, and a listed mode's share of the heat is that of all its equivalent wavevectors together. The modes nearest Γ also stand for the longer waves that the mesh misses, so their shares, and those of the lowest frequencies, depend on the mesh.", "The grains' walls are taken to scatter every phonon.", "As calculated, the crystal has no gap, or one of under 0.1 eV. Heat that electrons carry, which is most of a good metal's, is left out, and so is their scattering of phonons.", "The heat capacity and the diffusivity too are the vibrations' alone.", "Wavevectors q are in the reciprocal axes of the conventional cell."], "caution": "The crystal's structure or ground state is in some doubt; see the notes after the results.", "values": {"conductivity_W_per_m_K": 23, "conductivity_by_axis_W_per_m_K": {"a": 30, "b": 34, "c": 3.0}, "isotopically_pure_conductivity_W_per_m_K": 24, "conductivity_in_100_nm_grains_W_per_m_K": 11, "lattice_thermal_diffusivity_mm2_per_s": 12, "isochoric_heat_capacity_MJ_per_m3_K": 1.9, "heat_carriers": {"median_free_path_nm": 91, "median_speed_km_per_s": 3.3, "median_lifetime_ps": 29, "percent_of_heat_capacity_that_carries_half_the_heat": 2.2}, "heat_carriers_along_the_best_direction": {"median_speed_km_per_s": 2.9, "median_lifetime_ps": 25, "percent_of_heat_capacity_that_carries_half_the_heat": 1.4}, "heat_carriers_along_the_worst_direction": {"median_speed_km_per_s": 1.3, "median_lifetime_ps": 59, "percent_of_heat_capacity_that_carries_half_the_heat": 0.31}, "frequency_below_which_heat_is_carried_cm-1": {"50%": 57, "90%": 123}, "percent_of_heat_by_frequency_cm-1": {"0 to 40": 24, "40 to 60": 31, "60 to 80": 14, "80 to 100": 11, "100 to 120": 9, "120 to 140": 4, "140 to 160": 3, "over 160": 5}, "percent_of_heat_by_branch": {"1": 11, "2": 17, "3": 10, "4": 19, "5": 13, "6": 9, "7 to 36": 20}, "modes_that_carry_the_most_heat": [{"branch": 4, "at": "q = (1/11, 0, 1/7)", "equivalent_wavevectors": 4, "frequency_cm-1": 36, "speed_km_per_s": 5.6, "lifetime_ps": 100, "percent_of_heat": 2.5}, {"branch": 4, "at": "q = (1/11, 1/9, 1/7)", "equivalent_wavevectors": 8, "frequency_cm-1": 54, "speed_km_per_s": 5.9, "lifetime_ps": 53, "percent_of_heat": 2.5}, {"branch": 4, "at": "q = (1/11, 0, 0)", "equivalent_wavevectors": 2, "frequency_cm-1": 34, "speed_km_per_s": 6.0, "lifetime_ps": 150, "percent_of_heat": 2.1}, {"branch": 5, "at": "q = (1/11, 1/9, 2/7)", "equivalent_wavevectors": 8, "frequency_cm-1": 56, "speed_km_per_s": 5.5, "lifetime_ps": 53, "percent_of_heat": 1.9}, {"branch": 2, "at": "q = (0, 1/9, 1/7)", "equivalent_wavevectors": 4, "frequency_cm-1": 25, "speed_km_per_s": 3.5, "lifetime_ps": 180, "percent_of_heat": 1.7}, {"branch": 2, "at": "q = (1/11, 0, 1/7)", "equivalent_wavevectors": 4, "frequency_cm-1": 21, "speed_km_per_s": 3.4, "lifetime_ps": 180, "percent_of_heat": 1.6}, {"branch": 2, "at": "q = (0, 1/9, 0)", "equivalent_wavevectors": 2, "frequency_cm-1": 24, "speed_km_per_s": 3.6, "lifetime_ps": 240, "percent_of_heat": 1.6}, {"branch": 4, "at": "q = (1/11, 1/9, 0)", "equivalent_wavevectors": 4, "frequency_cm-1": 53, "speed_km_per_s": 6.1, "lifetime_ps": 45, "percent_of_heat": 1.3}], "heat_capacity_weighted_anharmonic_linewidth_percent_of_frequency": 0.57, "cubic_forces_at_classical_thermal_displacements_percent_of_harmonic": 15, "four_phonon_percent_of_heat_carrying_phonons_scattering": 9, "tunnelling_percent_of_conductivity": 0}, "structure": {"cell": {"a": 5.479, "b": 5.562, "c": 7.512}, "sites": [["Pd", "4a", 0, 0, 0], ["S", "8c", 0.1049, 0.1104, 0.4175]], "relaxed_in": "r²SCAN+rVV10", "starting_structure": "a measured one from the Crystallography Open Database"}, "ground_state": {"method": "r²SCAN+rVV10", "program": "dft", "energy_above_hull_meV_per_atom": 0, "magnetic_order": "none"}, "notes_on_the_results": {"notes": ["The conductivity would be 13% higher without four-phonon scattering, and 6% lower in the relaxation-time approximation.", "Our own correction for the longest sound waves, which phono3py's mesh samples poorly, gives 8% of the conductivity.", "A separate calculation of its harmonic spectrum, by frozen waves, found no imaginary mode at its own wavevectors.", "The remaining notes are on the crystal's structure and ground state.", "Learned potentials relaxed some other structures of this formula and put them higher, and DFT didn't calculate them, so one may still be lower.", "In r²SCAN+rVV10, a gap as narrow as this crystal's is often half the real one, or less."]}, "run_times": {"this_property": ["Drawing of randomly displaced supercells: 1 s on 4 vCPUs (AMD EPYC).", "r²SCAN+rVV10 single point, 122 runs: from 13 s (36 atoms, 9 k-points) to 89 s (48 atoms, 2×2×2 k-mesh) on 16 vCPUs, summing to 72 min.", "phono3py and FourPhonon, phonon Boltzmann transport with three-phonon scattering and randomly sampled four-phonon processes, after a fit of force constants to given forces (12 atoms, 693 three-phonon q-points): 2.8 min on 16 vCPUs (Intel Xeon).", "Together these used 20 vCPU-hours."]}}